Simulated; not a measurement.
{"reaction": "TiCpBr3 → TiCpBr2 + Br", "what": "Loss of Br from tribromo(cyclopentadienyl)titanium as a radical, in the gas", "ligands": {"Cp": "cyclopentadienyl"}, "about": "Each species is calculated as one uncharged molecule in vacuum, in its lowest form found, whatever its form in a real solid, liquid or vapour. Molecules are chosen to fill series, and some have never been made.", "series": ["Loss of Br from MCpBr3 as a radical, in the gas", "Loss of X from TiCpX3 as a radical, in the gas", "Loss of Br from TiBr3Z as a radical, in the gas", "Loss of Br from TiBrₙCp₄₋ₙ as a radical, in the gas"], "method": {"program": "The DFT code, in Gaussian basis sets, with all electrons and scalar relativity (X2C).", "structures": "Shapes, conformers and spins were searched with the learned potential OrbMol-v2. The lowest few of each spin were then relaxed in PBE0-D3(BJ), which also gave the harmonic vibrations. That used x2c-TZVPPall on C and H, and the energies' basis on other atoms.", "energies": "Single points on those structures, each with a search for lower electronic states, in x2c-TZVPPall (quadruple zeta from K on) with added diffuse functions, and with no counterpoise correction. Open shells are unrestricted, and so is a singlet where that lowers it. Each species has the spin that is lowest in ωB97M-V, which is the main method. ωB97M(2) is a double hybrid. Its second-order term can fail badly for a partly filled d shell, above all in the first row.", "CCSD(T)": "On restricted Hartree–Fock orbitals, in x2c-TZVPPall, plus MP2's change on going to x2c-QZVPPall with added diffuse functions. Hf to Hg instead have cc-pwCVTZ-PP and cc-pwCVQZ-PP, with core potentials. The valence is correlated, with any shells just under it, and the rest is frozen. It isn't extrapolated to a complete basis.", "thermal_terms": "An ideal gas at 1 bar, of rigid rotors with PBE0-D3(BJ)'s unscaled harmonic vibrations. The entropy of modes under about 100 cm⁻¹ is damped by Grimme's formula. Only one conformer counts, so entropies and free energies of floppy molecules are rough. All the methods share these terms, and the spin–orbit shift.", "charges_and_bond_orders": "Intrinsic charges and spin populations come from the DFT code's own form of intrinsic atomic orbitals, and bond orders are Wiberg–Mayer indices in similar orbitals.", "spin_orbit_coupling": "Only degenerate radicals' first-order lowering is counted, from their PBE0 orbitals, or for a free atom from the DFT code's built-in PBE atom."}, "check_against_measurements": "On 30 measured transition metals' bond enthalpies (nearly all to F, Cl or methyl, and none of them to Zr or Hf), ωB97M-V is off by a mean of 18 kJ/mol (4.8%), and passes the marks that were set beforehand. Its changes between like molecules are 23% off, and 47 of the 49 clear ones have the right sign. The other methods' mean errors are PBE0-D3(BJ) 3.7%, r²SCAN-D4 6.2%, ωB97M(2) 5.3%, CCSD(T) 3.8% on 25. CCSD(T)'s leaves out 1 case with a free Cu atom or opposed spins, withheld by a rule made after this check showed that such values can be far off.", "check_of_the_search": "Of 139 random reactions that were searched again, with 2.5 times the effort and other random starts, 0 of 263 species and 2 of 32 saddles came out over 4 kJ/mol lower. The largest fall in a barrier was 41 kJ/mol (13%). The reaction enthalpies moved by a mean of 0.1 kJ/mol (0.04%). That leaves out 1 whose repeat hadn't ended.", "doubts": ["Some of these results are doubtful; see the notes after them."], "products_less_reactants": {"enthalpy_at_298_K_kJ_per_mol": {"ωB97M-V": 252.4, "PBE0-D3(BJ)": 279.8, "r²SCAN-D4": 309.2, "ωB97M(2)": 301.8, "CCSD(T)": 296.1}, "agreement": "The 5 values agree on its sign. They span 57 kJ/mol, or 22% of ωB97M-V's.", "its_parts_kJ_per_mol": {"ωB97M-V electronic energy": 271.0, "spin–orbit shift": -15.4, "PBE0-D3(BJ) zero-point energy": -4.9, "heating to 298 K": 1.7}, "PBE0-D3(BJ)_entropy_at_298_K_J_per_mol_K": 137, "ωB97M-V_Gibbs_energy_at_1_bar_kJ_per_mol": {"298 K": 212, "500 K": 184, "700 K": 156}, "D3(BJ)_dispersion's_part_of_PBE0's_value_kJ_per_mol": 15.4}, "the_broken_bond_in_PBE0-D3(BJ)": {"ligand": "Br", "distances_Å": {"Ti–Br": 2.368}, "bond_order": 1.0, "relaxed_force_constant_N_per_m": 178, "ligand's_intrinsic_charge_e": -0.33, "ligand's_Bader_charge_e": -0.54, "electronic_energy_to_part_the_unrelaxed_fragments_kJ_per_mol": 338, "their_relaxation_afterwards_kJ_per_mol": {"the rest": -39, "the ligand": 0}}, "ceilings_on_the_rate": {"method": "A rough ceiling, as no path was searched: the equilibrium constant, times the rate at which the two products would rejoin if every collision of hard spheres 5 Å across did so, and at most kT/h. A barrier to rejoining, a change of spin or the need to line up makes the real rate lower, perhaps by powers of ten. It's the forward rate alone, in the high-pressure limit, so a small molecule at a reactor's pressure can be far slower, and a surface far faster. The rates aren't checked against measurements, and an error of 10 kJ/mol changes one 8-fold at 300 °C. The methods share their entropies, whose error can be tenfold too, and isn't in the spread.", "200 °C": {"log10_of_the_rate_per_s": {"ωB97M-V": -11.0, "PBE0-D3(BJ)": -14.0, "r²SCAN-D4": -17.3, "ωB97M(2)": -16.5, "CCSD(T)": -15.8}, "spread_across_methods_in_powers_of_ten": 6.3, "in_ωB97M-V": {"set_by": "the products' parting", "ΔH_kJ_per_mol": 252, "log10_of_the_prefactor_of_exp(−ΔH/RT)_per_s": 16.8}}, "300 °C": {"log10_of_the_rate_per_s": {"ωB97M-V": -6.2, "PBE0-D3(BJ)": -8.7, "r²SCAN-D4": -11.4, "ωB97M(2)": -10.7, "CCSD(T)": -10.2}, "spread_across_methods_in_powers_of_ten": 5.2, "in_ωB97M-V": {"set_by": "the products' parting", "ΔH_kJ_per_mol": 252, "log10_of_the_prefactor_of_exp(−ΔH/RT)_per_s": 16.8}}, "400 °C": {"log10_of_the_rate_per_s": {"ωB97M-V": -2.8, "PBE0-D3(BJ)": -4.9, "r²SCAN-D4": -7.2, "ωB97M(2)": -6.6, "CCSD(T)": -6.2}, "spread_across_methods_in_powers_of_ten": 4.4, "in_ωB97M-V": {"set_by": "the products' parting", "ΔH_kJ_per_mol": 252, "log10_of_the_prefactor_of_exp(−ΔH/RT)_per_s": 16.7}}}, "species": [{"species": "TiCpBr3", "name": "tribromo(cyclopentadienyl)titanium", "formula": "C5H5Br3Ti", "spin": "singlet", "starts_relaxed": {"by the learned potential": 24, "by DFT, until clearly higher": 1}, "in_PBE0-D3(BJ)": {"bonds_to_the_centre": [{"ligand": "Cp", "count": 1, "binds": "by 5 of its 5 possible donor atoms", "distances_Å": {"Ti–C": [2.334, 2.339, 2.344, 2.347, 2.347]}, "sum_of_those_bonds'_orders": 1.38, "ligand's_intrinsic_charge_e": -0.13}, {"ligand": "Br", "count": 3, "distances_Å": {"Ti–Br": 2.367}, "bond_order": 1.0, "relaxed_force_constant_N_per_m": 179, "ligand's_intrinsic_charge_e": -0.33}], "angles_degrees": {"Br–Ti–Br": [103, 104], "Br–Ti–Cp": [114, 115]}, "centre's_charge_e": {"intrinsic": 1.1, "Bader": 1.88}, "dipole_moment_D": 4.3, "highest_filled_level_eV": -7.57, "orbital_gap_eV": 4.6, "zero_point_energy_kJ_per_mol": 232.5, "entropy_at_298_K_J_per_mol_K": 456, "strongest_harmonic_infrared_bands_[cm⁻¹,km/mol]": [[280, 30], [362, 56], [378, 44], [432, 35], [850, 138]], "atoms_Å": "Ti 0.000 0.000 0.000; C 0.728 1.343 1.765; C -0.284 0.504 2.275; C -1.484 0.820 1.611; C -1.220 1.874 0.706; C 0.144 2.200 0.806; H 1.774 1.308 2.028; H -0.150 -0.277 3.004; H -2.431 0.318 1.734; H -1.930 2.312 0.024; H 0.665 2.936 0.217; Br -1.816 -0.500 -1.433; Br 0.695 -2.124 0.782; Br 1.741 0.629 -1.475"}}, {"species": "TiCpBr2", "name": "dibromo(cyclopentadienyl)titanium", "formula": "C5H5Br2Ti", "spin": "doublet", "⟨S²⟩_in_ωB97M-V": 0.754, "starts_relaxed": {"by the learned potential": 24, "by DFT, until clearly higher": 1}, "in_PBE0-D3(BJ)": {"bonds_to_the_centre": [{"ligand": "Cp", "count": 1, "binds": "by 5 of its 5 possible donor atoms", "distances_Å": {"Ti–C": [2.314, 2.321, 2.323, 2.349, 2.35]}, "sum_of_those_bonds'_orders": 1.29, "ligand's_intrinsic_charge_e": -0.28}, {"ligand": "Br", "count": 2, "distances_Å": {"Ti–Br": 2.379}, "bond_order": 0.92, "relaxed_force_constant_N_per_m": 179, "ligand's_intrinsic_charge_e": -0.42}], "angles_degrees": {"Br–Ti–Br": [114], "Br–Ti–Cp": [122, 124]}, "centre's_charge_e": {"intrinsic": 1.12, "Bader": 1.68}, "centre's_intrinsic_spin_population": 1.07, "dipole_moment_D": 3.73, "highest_filled_level_eV": -6.65, "orbital_gap_eV": 4.08, "zero_point_energy_kJ_per_mol": 227.6, "entropy_at_298_K_J_per_mol_K": 418, "strongest_harmonic_infrared_bands_[cm⁻¹,km/mol]": [[274, 21], [379, 66], [424, 46], [832, 129], [1043, 27]], "atoms_Å": "Ti 0.000 0.000 0.000; C 0.399 2.071 0.970; C 0.331 2.286 -0.423; C 1.394 1.588 -1.028; C 2.126 0.936 -0.013; C 1.518 1.245 1.225; H -0.284 2.461 1.708; H -0.435 2.842 -0.942; H 1.579 1.518 -2.089; H 2.991 0.307 -0.157; H 1.824 0.875 2.190; Br -0.156 -1.681 1.677; Br -1.357 -0.396 -1.918"}}, {"species": "Br", "name": "bromine atom", "formula": "Br", "smiles": "[Br]", "spin": "doublet", "⟨S²⟩_in_ωB97M-V": 0.752}], "notes_on_the_results": {"doubts": ["ωB97M-V's reaction energy is 44 kJ/mol below CCSD(T)'s 315 (both electronic), so the main value is unsure."]}, "run_times": ["search over shapes, conformers and spins, with the learned potential OrbMol-v2, 2 runs (13 to 14 atoms): 61 to 70 s each on 4 vCPUs (AMD EPYC).", "PBE0-D3(BJ) relaxations and vibrations, in the DFT code, 2 runs (13 to 14 atoms): 426 to 508 s each on 8 vCPUs (AMD EPYC).", "single points in four functionals, with PBE0's charges and bond orders, in the DFT code, 2 runs (13 to 14 atoms): 235 to 503 s each on 8 vCPUs (AMD EPYC).", "PBE0-D3(BJ) relaxations and vibrations, in the DFT code (1 atoms): 7 s on 4 vCPUs (Intel Xeon).", "single points in four functionals, with PBE0's charges and bond orders, in the DFT code (1 atoms): 12 s on 4 vCPUs (Intel Xeon).", "CCSD(T) in a triple-zeta basis, and MP2 in a quadruple-zeta one, in the DFT code, 2 runs (13 to 14 atoms): 22 to 82 s each on one H200.", "CCSD(T) in a triple-zeta basis, and MP2 in a quadruple-zeta one, in the DFT code (1 atoms): 4 s on 4 vCPUs (AMD EPYC).", "PBE0-D3(BJ) single points of the two unrelaxed fragments, in the DFT code (13 atoms): 24 s on 8 vCPUs (AMD EPYC)."]}